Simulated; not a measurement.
{"formula": "La4FeGa", "space_group": "P-1", "property": "Bader charges", "method": {"name": "r²SCAN, with Bader's analysis of the density", "program": "our DFT code", "known_error": "In our tests on over 100 crystals, our DFT code's and VASP's mean charges of an element differed by 0.01 e in the median, and by about 0.3 e at most, in perchlorates, where our DFT code's match a calculation with all the electrons."}, "notes": ["Sites are numbered by element in the order of the structure's list, and are given only where an element's atoms differ by 0.05 e or more.", "A Bader charge is not an oxidation state: in a salt it's usually smaller, and in an alloy it also counts how the atoms share the space.", "Our own script averages the atoms' charges, and gives any maximum of the density on a bond between two like atoms of a non-metal or metalloid to those atoms.", "Electrons between the atoms, as in an electride, count as an atom's unless the density has a maximum there.", "The remaining notes are on the crystal's structure and ground state.", "r²SCAN puts the magnetic metals Cr, Fe and Co too low in energy beside many of their compounds, so one that has been made can seem unstable, most of all where that element is among its competing phases.", "r²SCAN can give a metal moments that are too large, or that the real one lacks, and can choose the wrong order."], "caution": "The crystal's structure or ground state is in some doubt; see the notes after the results.", "values": {"mean_charges_e": {"La": 0.75, "Fe": -1.29, "Ga": -1.69}, "charges_of_unlike_sites_e": {"La1": 0.72, "La2": 0.79, "La3": 0.87, "La4": 0.6}, "mean_basin_volumes_Å3": {"La": 29.6, "Fe": 24.0, "Ga": 35.3}}, "structure": {"cell": {"a": 6.274, "b": 7.999, "c": 8.162, "alpha": 112.33, "beta": 99.89, "gamma": 102.16}, "sites": [["La", "2i", 0.0216, 0.4239, 0.2517], ["La", "2i", 0.1274, 0.8899, 0.2431], ["La", "2i", 0.3934, 0.2951, 0.6241], ["La", "2i", 0.413, 0.1857, 0.0583], ["Fe", "2i", 0.3016, 0.4994, 0.997], ["Ga", "2i", 0.2533, 0.8701, 0.6184]], "relaxed_in": "r²SCAN", "starting_structure": "a calculated one from the Alexandria database"}, "ground_state": {"method": "r²SCAN", "program": "our DFT code", "energy_above_hull_meV_per_atom": 111, "magnetic_order": "antiferromagnetic", "kind_of_order_is_decided_in_this_method": false}, "notes_on_the_results": {"notes": ["The remaining notes are on the crystal's structure and ground state.", "The crystal's relaxation began in space group C2/c with 12 atoms in the primitive cell, and didn't keep that symmetry.", "The magnetic order is undecided, since the lowest states are too close to rank with confidence."]}, "run_times": {"this_property": ["Our DFT code, r²SCAN single point with Bader charges (24 atoms, 140 k-points, spin-polarised): 3.3 min on 16 vCPUs (AMD EPYC)."]}}